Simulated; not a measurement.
{"formula": "Ba2ZrW2N6", "space_group": "R-3m", "property": "refractive index and optical absorption", "method": {"name": "r²SCAN by independent particles, moved to HSE06's gap, without excitons, local fields, phonons or spin–orbit coupling", "program": "dft", "known_error": "In our tests on 54 crystals with direct gaps over 1.2 eV, it missed the refractive index measured below the gap by 3% on average, while Abbe numbers were about a quarter too high, and absorption near the edge was often only half the measured."}, "notes": ["If p, d or f levels of W form a band edge, spin–orbit coupling mixes them, which can brighten a weak or forbidden transition, though not one that parity forbids, and can shrink the spread between polarisations.", "The onsets share the error of HSE06's gap. In our tests on 150 semiconductors to which it gave 1 to 4 eV, HSE06 missed the measured gap by 0.3 eV on average, and was up to about 1 eV too narrow in ionic ones.", "Coordinates of k are in the reciprocal axes of the conventional cell.", "The remaining notes are on the crystal's structure and ground state.", "The gap in r²SCAN is typically 20 to 30% too narrow, by our tests."], "values": {"refractive_index_at_long_wavelengths": 2.56, "electronic_permittivity": 6.58, "refractive_index_at_589_nm": 2.78, "refractive_index_at_589_nm_by_polarisation": {"across c": 2.85, "along c": 2.63}, "birefringence_at_long_wavelengths": 0.234, "birefringence_at_589_nm": 0.213, "abbe_number": null, "onset_of_direct_absorption_at_1_per_μm_eV": 2.51, "onset_above_band_gap_eV": 0.74, "onset_of_direct_absorption_at_10_per_μm_eV": 3.29, "direct_absorption_at_589_nm_per_μm": 0, "efficiency_of_an_ideal_solar_cell_0.5_μm_thick_by_direct_absorption_percent": 9.4}, "structure": {"cell": {"a": 6.132, "c": 18.207}, "sites": [["Ba", "6c", 0, 0, 0.2268], ["Zr", "3a", 0, 0, 0], ["W", "6c", 0, 0, 0.4266], ["N", "18h", 0.1653, 0.8347, 0.0726]], "relaxed_in": "r²SCAN", "starting_structure": "a calculated one from the Alexandria database"}, "ground_state": {"method": "r²SCAN", "program": "dft", "energy_above_hull_meV_per_atom": 39, "magnetic_order": "none"}, "notes_on_the_results": {"notes": ["Every transition is moved up by 0.70 eV, which makes the least direct gap 2.32 eV, as in HSE06. The band gap in HSE06 is 1.76 eV, and without phonons nothing is absorbed between the two.", "The transition across r²SCAN's least direct gap, at the zone-boundary point k = (0.5, 0, 0.5), is weak: its Kane energy 2|p|²/m is 0.16 eV, as a mean over polarisations (0.23 across c and 0.00 along c). The first transition at that point whose mean Kane energy is 1 eV or more lies 1.82 eV higher.", "Some polarisation reaches 1 per μm at 2.43 eV, and at 2.51 eV all of them do, a spread of 0.08 eV. By axis, it is first reached at 2.43 eV across c and 2.51 eV along c.", "Up to 9 eV, the mean ε₂, smoothed by 0.1 eV, has a peak of 11 at 4.8 eV.", "The mean index rises by 0.2932 from 656 to 486 nm, for an Abbe number of 6.1, which doesn't count, since the crystal absorbs at or near those wavelengths.", "Sunlight (AM1.5G) offers 20.6 mA/cm² above the band gap of 1.76 eV, of which a film 500 nm thick on a mirror, with no reflection at its front, absorbs 7.1 by direct transitions. With only the radiative loss of a perfect absorber with that gap, a film's efficiency would be 9.4%. With so indirect a gap a real film also absorbs with a phonon's help, as silicon does, and could be far more efficient."]}, "run_times": {"this_property": ["HSE06 single point with band energies (11 atoms, 108 k-points, bands at 2 k-points): 32 s on 16 vCPUs (AMD EPYC).", "r²SCAN single point with independent-particle optics (11 atoms, 108 k-points, 110 bands, k·p interpolation between the k-points): 37 s on 4 vCPUs (AMD EPYC).", "r²SCAN single point with independent-particle optics (11 atoms, 108 k-points, 1 k-point for the optics, 43 empty bands): 12 s on 4 vCPUs (AMD EPYC).", "Together these used 12 vCPU-minutes."]}}